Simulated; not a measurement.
{"formula": "Ba4Ru3O10", "space_group": "Cmce", "property": "the elastic constants, and the bulk, shear and Young's moduli", "method": {"name": "small strains, starting from the crystal as relaxed in rVV10", "program": "VASP 6.6.1", "run_in": "rVV10", "as_run": ["VASP strained the relaxed crystal, in rVV10."], "in_general": "The cell is strained slightly along each independent direction, its atoms are relaxed, and the elastic constants are read from the stresses, in the ground state's own method and magnetic order. The moduli are Hill's means for a dense polycrystal at 0 K. They say how a perfect crystal gives at first, and nothing of when it yields or breaks. Our DFT code, VASP or ABINIT gives the forces and stresses, and our own scripts fit the constants to them. Outside our DFT code they also relax the atoms, and they correct VASP's stress for its cutoff."}, "notes": ["VASP strained the relaxed crystal, in rVV10."], "values": {"bulk_modulus_in_GPa": 105, "shear_modulus_in_GPa": 44, "Young's_modulus_in_GPa": 116}, "structure": {"cell": {"a": 5.83, "b": 13.383, "c": 13.226}, "sites": [["Ba", "8f", 0, 0.036, 0.3615], ["Ba", "8f", 0, 0.2382, 0.1116], ["Ru", "4a", 0, 0, 0], ["Ru", "8f", 0, 0.1251, 0.85], ["O", "8e", 0.25, 0.3771, 0.25], ["O", "8f", 0, 0.0351, 0.1535], ["O", "8f", 0, 0.2291, 0.352], ["O", "16g", 0.2307, 0.1118, 0.965]], "relaxed_in": "rVV10", "starting_structure": "a calculated one from the Materials Project"}, "notes_on_the_results": {"notes": ["Elastic constants in GPa (atoms relaxed under strains of about 1%, x along a and y in the plane of a and b): C₁₁ = 172, C₁₂ = 73.5, C₁₃ = 67.4, C₂₂ = 183, C₂₃ = 77.2, C₃₃ = 154, C₄₄ = 47.8, C₅₅ = 38.9, C₆₆ = 39.4.", "A polycrystal, by Hill's mean: bulk modulus 105 GPa, shear modulus 44.3 GPa, Young's modulus 116 GPa, Poisson's ratio 0.31."]}, "run_times": {"this_calculation": ["The learned potential PET-OMat, finite-difference Hessian to precondition DFT's relaxation, 7 runs (34 atoms): 11 to 15 s each on 4 vCPUs (AMD EPYC), summing to 96 s.", "VASP, rVV10 relaxation in a fixed cell for the elastic constants, 7 runs (34 atoms, 500 k-points, spin-polarised): from 2.0 h (2 steps) to 7.4 h (5 steps) on 32 vCPUs, summing to 34 h.", "VASP, rVV10 single point for the elastic constants (34 atoms, 500 k-points, spin-polarised): 68 min on 32 vCPUs (AMD EPYC).", "Together these used 1134 vCPU-hours."]}}